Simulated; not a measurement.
{"formula": "C16H18ClNO", "space_group": "P-1", "property": "Bader charges", "method": {"name": "r²SCAN+rVV10, with Bader's analysis of the density", "program": "our DFT code", "known_error": "In our tests on over 100 crystals, our DFT code's and VASP's mean charges of an element differed by 0.01 e in the median, and by about 0.3 e at most, in perchlorates, where our DFT code's match a calculation with all the electrons."}, "notes": ["Sites are numbered by element in the order of the structure's list, and are given only where an element's atoms differ by 0.05 e or more.", "A Bader charge is not an oxidation state: in a salt it's usually smaller, and in an alloy it also counts how the atoms share the space.", "Our own script averages the atoms' charges, and gives any maximum of the density on a bond between two like atoms of a non-metal or metalloid to those atoms.", "The remaining notes are on the crystal's structure and ground state.", "In a crystal of molecules, the gap in r²SCAN+rVV10 was typically 35 to 45% narrower than by G₀W₀ in our tests."], "values": {"mean_charges_e": {"C": 0.12, "H": 0.05, "O": -1.26, "N": -1.26, "Cl": -0.25}, "charges_of_unlike_sites_e": {"C1": 0.01, "C2": -0.04, "C3": 0.04, "C4": -0.04, "C5": -0.04, "C6": -0.03, "C7": -0.02, "C8": 0.0, "C9": 0.36, "C10": 1.55, "C11": 0.05, "C12": 0.02, "C13": 0.01, "C14": 0.01, "C15": 0.02, "C16": 0.03, "H1": 0.04, "H2": 0.05, "H3": 0.07, "H4": 0.12, "H5": 0.04, "H6": 0.06, "H7": -0.01, "H8": -0.01, "H9": -0.01, "H10": 0.01, "H11": 0.0, "H12": 0.0, "H13": -0.01, "H14": 0.0, "H15": -0.02, "H16": 0.52, "H17": -0.01, "H18": -0.01}, "mean_basin_volumes_Å3": {"C": 9.2, "H": 6.4, "O": 18.3, "N": 14.1, "Cl": 31.0}}, "structure": {"cell": {"a": 8.439, "b": 9.134, "c": 9.644, "alpha": 105.24, "beta": 105.01, "gamma": 102.03}, "sites": [["C", "2i", -0.0101, 0.0452, 0.2362], ["C", "2i", 0.019, 0.3242, 0.2809], ["C", "2i", 0.0499, 0.9077, 0.1862], ["C", "2i", 0.0721, 0.1923, 0.2295], ["C", "2i", 0.1175, 0.6873, 0.6628], ["C", "2i", 0.1482, 0.9655, 0.7081], ["C", "2i", 0.2019, 0.8334, 0.6592], ["C", "2i", 0.18, 0.8964, 0.1328], ["C", "2i", 0.2516, 0.7585, 0.0853], ["C", "2i", 0.3137, 0.9948, 0.0897], ["C", "2i", 0.3312, 0.6893, 0.2039], ["C", "2i", 0.3769, 0.36, 0.5866], ["C", "2i", 0.4418, 0.5927, 0.1445], ["C", "2i", 0.4338, 0.8135, 0.3605], ["C", "2i", 0.487, 0.2631, 0.527], ["C", "2i", 0.4789, 0.4836, 0.7432], ["H", "2i", 0.0856, 0.4378, 0.2777], ["H", "2i", 0.1577, 0.5833, 0.6226], ["H", "2i", 0.2145, 0.0784, 0.7041], ["H", "2i", 0.1778, 0.2031, 0.1847], ["H", "2i", 0.1623, 0.6626, -0.0178], ["H", "2i", 0.3107, 0.8448, 0.6188], ["H", "2i", 0.2241, 0.6075, 0.2155], ["H", "2i", 0.2639, 0.2798, 0.5922], ["H", "2i", 0.3274, 0.4174, 0.5058], ["H", "2i", 0.3642, 0.5017, 0.0345], ["H", "2i", 0.3511, 0.8782, 0.4032], ["H", "2i", 0.4109, 0.1724, 0.4161], ["H", "2i", 0.3979, 0.5493, 0.7878], ["H", "2i", 0.419, 0.4275, 0.2666], ["H", "2i", 0.4096, 0.658, 0.4919], ["H", "2i", 0.467, 0.8564, -0.0012], ["H", "2i", 0.4642, 0.0988, 0.6508], ["H", "2i", 0.4555, 0.3283, 0.8753], ["O", "2i", 0.3564, 0.13, 0.086], ["N", "2i", 0.3762, 0.8705, 0.0502], ["Cl", "2i", 0.0618, 0.2701, 0.7998]], "relaxed_in": "r²SCAN+rVV10", "starting_structure": "a measured one from the Crystallography Open Database"}, "ground_state": {"method": "r²SCAN+rVV10", "program": "our DFT code", "energy_above_hull_meV_per_atom": 195, "magnetic_order": "none"}, "notes_on_the_results": {"notes": ["The remaining notes are on the crystal's structure and ground state.", "Its volume ends 8% smaller than in the measured structure from which it began. The calculation leaves out thermal and zero-point expansion."]}, "run_times": {"this_property": ["Our DFT code, r²SCAN+rVV10 single point with Bader charges (74 atoms, 80 k-points): 54 s on 16 vCPUs (Intel Xeon)."]}}